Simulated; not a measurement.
{"formula": "CuMgInTe3", "space_group": "Cm", "property": "band gap under pressure", "method": {"name": "r²SCAN+rVV10, from cells of slightly less and more volume with the shape and atoms relaxed, at 0 K", "program": "dft", "known_error": "In our tests of r²SCAN on nine mostly stiff crystals without moments, the gap's dE/d ln V was on average 1.0 eV from the measured one and its dE/dP 7 meV per GPa, though a soft crystal's error per GPa can be many times that."}, "notes": ["The slopes leave out spin–orbit coupling, which can change them.", "The remaining notes are on the crystal's structure and ground state.", "r²SCAN+rVV10 puts Cu's and Ag's filled d levels too high, so such a compound's gap is typically 0.6 to 1.1 eV too narrow, and can close.", "With spin–orbit coupling a gap in r²SCAN+rVV10 is usually too narrow, so it needn't be nearer the real one than the gap without."], "structure": {"cell": {"a": 14.748, "b": 4.443, "c": 6.277, "beta": 115.18}, "sites": [["Cu", "2a", 0, 0, 0], ["Mg", "2a", 0.3384, 0, 0.3245], ["In", "2a", 0.6631, 0, 0.6373], ["Te", "2a", 0.1572, 0, 0.9131], ["Te", "2a", 0.4985, 0, 0.2042], ["Te", "2a", 0.8448, 0, 0.5957]], "relaxed_in": "r²SCAN+rVV10", "starting_structure": "a calculated one, made by putting other elements into a structure from the Materials Project or the Crystallography Open Database and relaxing it with the learned potential PET-OMat"}, "values": {"gap_slope_with_pressure_meV_per_GPa": 82.7, "gap_slope_with_log_volume_eV": -3.84, "least_direct_gap_slope_with_log_volume_eV": -3.84, "hydrostatic_bulk_modulus_GPa": 46.4}, "ground_state": {"method": "r²SCAN+rVV10", "program": "dft", "energy_above_hull_meV_per_atom": 27, "band_gap_eV": 0.86, "band_gap_with_spin_orbit_eV": 0.74, "magnetic_order": "none"}, "notes_on_the_results": {"notes": ["With 2% less and more volume (steps of 0.02 in ln V), and the shape and atoms relaxed, the pressure changes by +0.97 and −0.89 GPa, which is a bulk modulus of 46.4 GPa. Each 1% of volume changes a by 0.33%, b by 0.34% and c by 0.32%, and the angles too.", "The r²SCAN+rVV10 gap changes by +78 meV when squeezed and by −76 meV when stretched, so dE/d ln V is −3.84 eV and dE/dP is 82.7 meV per GPa.", "The gap stays direct, so the least direct gap has nearly the same slope."]}, "run_times": {"this_property": ["r²SCAN+rVV10 relaxation in a fixed cell, 7 runs (6 atoms, 192 k-points): from 12 s (3 steps) to 22 s (5 steps) on 16 vCPUs (AMD EPYC), summing to 1.9 min.", "r²SCAN+rVV10 single point with band energies, 3 runs (6 atoms, 135 k-points, bands at 63 k-points): 23 to 25 s each on 4 vCPUs (AMD EPYC), summing to 72 s.", "Together these used 35 vCPU-minutes."]}}